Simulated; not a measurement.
{"formula": "GaSnMoO6", "space_group": "P4_2nm", "property": "effective masses", "method": {"name": "r²SCAN+U without spin–orbit coupling or phonons, as the bare bands' conductivity masses, averaged over each edge's carriers at 300 K", "program": "The DFT code and BoltzTraP2 26.3.1", "known_error": "We have no test on magnets, whose masses depend strongly on the functional and the U."}, "notes": ["A carrier's mass is the harmonic mean over directions.", "The distance to the next band is the least at one k-point, among the states within 0.1 eV of the edge.", "Spin–orbit coupling on its heavy atoms can change the masses markedly.", "The moments are held in their order, which a real crystal may have lost at 300 K. Another order, even of nearly the same energy, can halve or double a heavy mass.", "These masses can depend strongly on the U, and with the same U two codes differed by a quarter in one of our tests. Real carriers in such a crystal may hop as small polarons, which are left out.", "Coordinates of k are in the reciprocal axes of the conventional cell.", "The remaining notes are on the crystal's structure and ground state.", "The gap in r²SCAN+U may be too narrow, but a U on Mo or W can also open a gap in a crystal that is really a metal.", "r²SCAN+U can choose the wrong magnetic order, or give one to a crystal that really has none.", "A U can give moments to a compound with one d electron that really has none, as it does the metal SrVO₃, and VO₂, whose ions really pair."], "caution": "Some of these results are doubtful; see the notes after them.", "structure": {"cell": {"a": 4.612, "c": 9.358}, "sites": [["Ga", "2a", 0, 0, 0], ["Sn", "2a", 0, 0, 0.334], ["Mo", "2a", 0, 0, 0.6672], ["O", "4c", 0.1885, 0.1885, 0.8338], ["O", "4c", 0.1989, 0.1989, 0.5057], ["O", "4c", 0.2032, 0.2032, 0.163]], "relaxed_in": "r²SCAN+U (U = 2.7 eV on Mo)", "starting_structure": "a calculated one from the Alexandria database"}, "values": {"electron_mass_mₑ": 2.3, "electron_masses_by_direction_mₑ": {"in the ab plane": 1.6, "along c": 15}, "electron_density_of_states_mass_mₑ": 3.9, "effective_density_of_conduction_states_at_300_K_per_cm3": 2e+20, "conduction_bottom_at": "near k = (0.36, 0.36, 0.02)", "distance_to_the_next_conduction_band_of_its_spin_eV": 0.33, "hole_mass_mₑ": 2.8, "hole_masses_by_direction_mₑ": {"in the ab plane": 2.6, "along c": 3.4}, "hole_density_of_states_mass_mₑ": 5.9, "effective_density_of_valence_states_at_300_K_per_cm3": 3.6e+20, "valence_top_at": "near k = (0.27, 0.27, 0)", "distance_to_the_next_valence_band_of_its_spin_eV": 0.49}, "ground_state": {"method": "r²SCAN+U", "program": "dft", "energy_above_hull_meV_per_atom": 14, "magnetic_order": "antiferromagnetic"}, "notes_on_the_results": {"notes": ["HSE06 puts the valence top at X, so the holes' masses may differ from these."]}, "run_times": {"this_property": ["r²SCAN+U single point with band energies, 6 runs (18 atoms, 192 k-points, spin-polarised): from 19 s (bands at 1 k-point) to 80 s (bands at 320 k-points) on 16 vCPUs (AMD EPYC), summing to 5.1 min.", "BoltzTraP2, band interpolation and Boltzmann transport (18 atoms, 8 bands, 570 irreducible k-points): 7 s on 4 vCPUs (AMD EPYC).", "Together these used 82 vCPU-minutes."]}}